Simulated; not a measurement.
{"formula": "Cs2Mo3O9(SeO3)", "space_group": "P6_3", "property": "lattice thermal conductivity", "of": {"temperature_K": 300}, "method": {"name": "the phonons' Boltzmann equation with three-phonon, four-phonon and isotope scattering, and wave-like tunnelling between branches, on forces from r²SCAN", "program": "The DFT code, phono3py 4.13 and FourPhonon 1.3, with our own scripts for the force constants", "known_error": "In our test of r²SCAN near 300 K on 44 crystals that are bonded in three dimensions, it lay typically 13% above single crystals' measured values and 50% above polycrystals', and one in ten was off by a factor of 2."}, "notes": ["The crystal is taken as perfectly ordered, and any mixing of its elements on one kind of site, as in a solid solution, would usually lower the conductivity, and greatly if their masses differ widely.", "The conductivity is a mean over directions, for the perfect lattice as it is at 0 K, whether or not that survives to this temperature.", "The force constants were fitted to the forces in 48 randomly displaced supercells, with Born charges found by perturbation theory with r²SCAN.", "The strongest bonds set the cubic forces' share, which says little of a loosely held atom.", "The carriers' medians are weighted by the heat that each mode carries, and that of the free path needn't be the product of the other two. These medians follow whichever modes still carry the heat, so more scattering can raise them.", "The carriers' speed along a direction is only its part that way, and the figures that name no direction are of the mean.", "Branches are counted from the lowest at each wavevector.", "The phonons' mesh has 147 wavevectors, and a listed mode's share of the heat is that of all its equivalent wavevectors together. The modes nearest Γ also stand for the longer waves that the mesh misses, so their shares, and those of the lowest frequencies, depend on the mesh.", "Tunnelling between branches is in the conductivity, and is left out of the shares of the heat and of the medians.", "An element's sites are numbered in the order in which the structure lists them.", "Wavevectors q are in the reciprocal axes of the conventional cell.", "The remaining notes are on the crystal's structure and ground state.", "The gap in r²SCAN is typically 20 to 30% too narrow, by our tests."], "structure": {"cell": {"a": 7.328, "c": 12.542}, "sites": [["Cs", "2b", "1/3", "2/3", 0], ["Cs", "2b", "1/3", "2/3", 0.3682], ["Mo", "6c", 0.1353, 0.3389, 0.7019], ["Se", "2a", 0, 0, 0.4245], ["O", "6c", 0.089, 0.5471, 0.745], ["O", "6c", 0.1166, 0.8716, 0.8671], ["O", "6c", 0.1231, 0.2516, 0.1914], ["O", "6c", 0.2, 0.3991, 0.5705]], "relaxed_in": "r²SCAN", "starting_structure": "a calculated one from the Materials Project"}, "values": {"conductivity_W_per_m_K": 1.1, "conductivity_by_axis_W_per_m_K": {"a": 1.3, "b": 1.3, "c": 0.56}, "isotopically_pure_conductivity_W_per_m_K": 1.1, "conductivity_in_100_nm_grains_W_per_m_K": 0.98, "conductivity_by_axis_within_one_100_nm_grain_W_per_m_K": {"a": 1.2, "b": 1.2, "c": 0.5}, "frequency_below_which_heat_is_carried_in_100_nm_grains_cm-1": {"50%": 69, "90%": 283}, "percent_of_heat_by_the_lowest_three_branches_in_100_nm_grains": 32, "lattice_thermal_diffusivity_mm2_per_s": 0.55, "isochoric_heat_capacity_MJ_per_m3_K": 1.94, "heat_carriers": {"median_free_path_nm": 4.4, "median_speed_km_per_s": 1.6, "median_lifetime_ps": 4.3, "percent_of_heat_capacity_that_carries_half_the_heat": 2.7}, "heat_carriers_along_the_best_direction": {"median_speed_km_per_s": 1.3, "median_lifetime_ps": 2.6, "percent_of_heat_capacity_that_carries_half_the_heat": 1.7}, "heat_carriers_along_the_worst_direction": {"median_speed_km_per_s": 1.5, "median_lifetime_ps": 9.2, "percent_of_heat_capacity_that_carries_half_the_heat": 0.2}, "frequency_below_which_heat_is_carried_cm-1": {"50%": 57, "90%": 269}, "percent_of_heat_by_frequency_cm-1": {"0 to 100": 68, "100 to 200": 17, "200 to 300": 6, "300 to 400": 2, "400 to 500": 1, "500 to 600": 0, "600 to 700": 1, "over 700": 5}, "percent_of_heat_by_branch": {"1": 18, "2": 16, "3": 3, "4": 2, "5": 6, "6": 1, "7 to 108": 53}, "modes_that_carry_the_most_heat": [{"branch": 2, "at": "q = (1/7, 0, 0)", "equivalent_wavevectors": 6, "frequency_cm-1": 20, "speed_km_per_s": 2.5, "lifetime_ps": 20, "percent_of_heat": 7.2}, {"branch": 1, "at": "q = (1/7, 0, 1/3)", "equivalent_wavevectors": 12, "frequency_cm-1": 22, "speed_km_per_s": 1.8, "lifetime_ps": 16, "percent_of_heat": 6.2}, {"branch": 2, "at": "q = (1/7, 0, 1/3)", "equivalent_wavevectors": 12, "frequency_cm-1": 25, "speed_km_per_s": 1.8, "lifetime_ps": 13, "percent_of_heat": 5.3}, {"branch": 5, "at": "q = (1/7, 0, 0)", "equivalent_wavevectors": 6, "frequency_cm-1": 34, "speed_km_per_s": 2.8, "lifetime_ps": 8.9, "percent_of_heat": 4.1}, {"branch": 1, "at": "q = (1/7, 0, 0)", "equivalent_wavevectors": 6, "frequency_cm-1": 11, "speed_km_per_s": 1.7, "lifetime_ps": 12, "percent_of_heat": 2.1}, {"branch": 1, "at": "q = (1/7, 1/7, 1/3)", "equivalent_wavevectors": 12, "frequency_cm-1": 27, "speed_km_per_s": 1.5, "lifetime_ps": 9.6, "percent_of_heat": 2.1}, {"branch": 5, "at": "q = (0, 0, 1/3)", "equivalent_wavevectors": 2, "frequency_cm-1": 26, "speed_km_per_s": 2.8, "lifetime_ps": 8.0, "percent_of_heat": 1.9}, {"branch": 1, "at": "q = (2/7, 0, 0)", "equivalent_wavevectors": 6, "frequency_cm-1": 25, "speed_km_per_s": 2.0, "lifetime_ps": 8.6, "percent_of_heat": 1.6}], "heat_capacity_weighted_anharmonic_linewidth_percent_of_frequency": 2.6, "cubic_forces_at_classical_thermal_displacements_percent_of_harmonic": 15, "four_phonon_percent_of_heat_carrying_phonons_scattering": 11, "tunnelling_percent_of_conductivity": 27}, "ground_state": {"method": "r²SCAN", "program": "dft", "energy_above_hull_meV_per_atom": 0, "magnetic_order": "none"}, "notes_on_the_results": {"notes": ["The conductivity would be 14% higher without four-phonon scattering, and unchanged in the relaxation-time approximation.", "Our own correction for the longest sound waves, which phono3py's mesh samples poorly, gives 8% of the conductivity.", "The grains' walls are taken to scatter every phonon. The conductivity in grains includes 0.29 W/(m K) of tunnelling, which was calculated again with the walls' scattering added to the modes' widths. The values by axis within one grain include tunnelling.", "Tunnelling isn't calculated again for the mean values without four-phonon scattering and with one isotope of each element, but is held at 0.29 W/(m K).", "By the fitted force constants, the lowest optical mode at Γ is 26 cm⁻¹, moving the atoms mostly perpendicular to c, with 58% of its kinetic energy on Cs (48% on Cs1 and 10% on Cs2), 21% on Mo and 15% on O; and the lowest mode of the waves that double the cell, at A, is 19 cm⁻¹, moving the atoms mostly perpendicular to c, with 44% of its kinetic energy on Cs (29% on Cs1 and 15% on Cs2), 29% on Mo and 19% on O. Under 40 cm⁻¹ the fit can be off by tens of cm⁻¹, and can hide a weak instability. A mode can be low because its atoms are heavy, so these shares needn't show which atom is held most loosely.", "A separate calculation of its harmonic spectrum, by frozen waves, found no imaginary mode at its own wavevectors."]}, "run_times": {"this_property": ["Drawing of randomly displaced supercells: 4 s on 4 vCPUs (AMD EPYC).", "r²SCAN single point, 50 runs: from 9 s (144 atoms, 1 k-point) to 1.7 min (144 atoms, 2 k-points) on 16 vCPUs, summing to 24 min.", "r²SCAN single point, 2 runs (108 atoms, 1 k-point): 22 to 24 s each on 4 vCPUs (Intel Xeon).", "r²SCAN DFPT permittivity and Born charges with their ground state (36 atoms, 48 k-points, further k-points of its own for the field's response): 56 s on 16 vCPUs (Intel Xeon).", "phono3py and FourPhonon, phonon Boltzmann transport with three-phonon scattering and randomly sampled four-phonon processes, after a fit of force constants to given forces (36 atoms, 147 three-phonon q-points): 6.4 min on 16 vCPUs (Intel Xeon).", "Together these used 8.5 vCPU-hours."]}}